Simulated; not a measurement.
{"material": "amorphous SiO₂/largely crystalline HfO₂ with an oxide layer of 50% V and 50% Y", "family": "dipole layers between amorphous silica and largely crystalline hafnia", "design": {"dopant": "V", "codopant": "Y", "share": 50}, "added_cations_1e14_per_cm2": {"V": 3.63, "Y": 3.63}, "method": "Learned potentials made this structure. NEP89 quenched the two films, and PET-MAD relaxed them, and then, with every mass set to 25 u, melted the middle of the stack at 5000 K, held it at 3200 K for 4.5 ps, cooled it to 1400 K in 9 ps and then to 100 K, and relaxed it. r²SCAN at 500 eV (PAW, Γ point, dipole correction) then relaxed it for up to 12 steps, towards 0.12 eV/Å. Atoms tagged 0 stayed where the potentials put them, and those tagged 2 moved as one body. The undoped stacks' and crystalline oxides' values were calculated beforehand in the DFT code, with the same PAW files. A threshold shift is the vacuum step of a blank, which is the same stack with a layer of HfO₂, less this stack's.", "check_against_measurements": "This method missed its check: for six elements, differences between mean shifts were 0.32 V off, where 0.25 was allowed and predicting no change gives 0.44. That supports a large change's direction, and not its size. The other quantities are unchecked. No measured shift was compared for V. Measured with Y alone, in other stacks: −0.14 V for 0.1 nm of its oxide, and −0.22 V for 0.7 nm (Zheng et al., IEEE Transactions on Electron Devices, 2022).", "limits": "There is no silicon channel, gate metal or fixed charge, and the layer was put at the interface by hand. The potentials have no explicit long-range electrostatics. PET-MAD's energies favour large dipoles more than r²SCAN's do, so it probably exaggerates differences between layers. The slab's free faces can set its gap. The melt's height is fixed by an assumed volume for each oxide, which the added thickness mostly repeats.", "note": "This is one small glass. Its step scatters from glass to glass by 0.6 to 1.2 V, depending on the layer, so only the mean of many is a prediction. A state's shares are as the DFT code divides it among the atoms, and another division would give other shares.", "zero_of_the_shifts": "The blank only adds HfO₂ to HfO₂, which should shift nothing, yet its vacuum step lies 0.26 ± 0.05 V from that of the stack with no layer, for an unknown cause. So the zero of these shifts is unsure by about that much, and those from the blank were mostly more negative than the measured ones. This layer's mean shift is negative from the blank and positive from the stack with no layer, so the calculation doesn't show which way it moves a threshold.", "threshold_shift_of_all_cells_V": {"mean": -0.261, "standard_error": 0.068, "cells": 127, "mean_from_the_stack_with_no_layer": 0.007}, "r2SCAN": {"vacuum_step_hafnia_less_silica_eV": -1.389, "slab_gap_eV": 1.698, "highest_filled_state_shares": {"O": 0.95, "Si": 0.0, "Hf": 0.02, "Y": 0.01, "V": 0.01}, "lowest_empty_state_shares": {"O": 0.23, "Si": 0.0, "Hf": 0.02, "Y": 0.01, "V": 0.73}, "threshold_shift_V": -0.272, "largest_force_left_eV_per_angstrom": 0.043, "dopants": {"V": {"effective_coordination_number": 3.97, "oxygen_bond_angstrom": 1.734, "share_of_its_oxygens_on_Si": 0.06, "share_of_its_oxygens_on_Hf": 0.71}, "Y": {"effective_coordination_number": 5.66, "oxygen_bond_angstrom": 2.271, "share_of_its_oxygens_on_Si": 0.27, "share_of_its_oxygens_on_Hf": 0.73}}, "Si_O_Si_bridges": 45, "oxygens_on_one_Si": 6, "O_O_bonds": 0}, "structure_from_the_learned_potentials": {"cell_angstrom": [10.5, 10.5, 30.0], "elements": "O O O O O O Si O O O O Si O Si O O O O O O Si Si O O O Si O O Si Si O O Si O O O Si Si O O O Si O Si O Si O O O O O Si Si Si O O Si Si O Si O Si O Si O O O Si O O O Si O Hf Hf O O Hf O Hf Hf O O Hf O O Hf O O O O O Hf Hf Hf O O O O O O Hf O Hf O O O Hf O Hf O Hf Hf Hf O O Hf O O O O O O Hf O O O O O O O O Hf O O O Hf Hf O O Hf Hf O O Y O O V Y O O V O O O O O O V O Y O O O O V O Y", "tags": "011100101001001010101011100101000010110010110100011001110010010011011101122211221122222221111111222122221222111221111121211112221121122121222111111111111111111111111111", "positions_angstrom": [[5.513, 0.102, 5.762], [9.532, 0.597, 9.94], [10.431, 6.762, 12.523], [6.262, 6.886, 10.571], [1.048, 9.253, 6.526], [4.401, 6.578, 8.65], [4.314, 3.709, 9.85], [0.268, 1.223, 5.721], [5.746, 0.754, 12.942], [9.171, 1.807, 7.707], [7.974, 6.078, 5.593], [2.227, 3.864, 13.193], [6.774, 4.021, 6.571], [9.333, 6.546, 8.335], [7.889, 1.969, 11.559], [2.059, 8.61, 8.839], [8.19, 10.222, 12.151], [5.366, 3.629, 8.653], [9.509, 6.887, 9.892], [2.837, 3.448, 9.213], [5.173, 7.651, 9.625], [8.251, 4.642, 6.372], [3.919, 3.595, 13.369], [8.411, 5.398, 11.549], [4.077, 4.989, 10.901], [6.03, 10.327, 8.776], [4.247, 4.987, 6.608], [6.289, 0.21, 10.318], [10.263, 1.562, 8.86], [2.477, 8.619, 10.418], [8.074, 7.434, 7.78], [4.642, 2.486, 6.354], [9.298, 1.867, 6.087], [9.106, 3.44, 5.65], [0.078, 1.222, 12.19], [2.879, 0.58, 6.261], [6.816, 0.701, 11.771], [1.569, 6.938, 12.799], [4.71, 0.629, 8.236], [7.489, 8.835, 5.666], [1.804, 8.462, 16.99], [4.408, 0.924, 6.646], [2.042, 7.336, 11.295], [1.139, 0.01, 12.534], [7.22, 0.104, 7.723], [4.869, 4.187, 12.106], [5.75, 8.758, 8.539], [9.016, 5.047, 7.761], [2.831, 7.26, 6.705], [1.986, 3.18, 11.729], [1.782, 9.911, 11.153], [1.318, 0.357, 6.642], [1.547, 7.996, 7.432], [1.484, 3.694, 10.263], [6.084, 5.086, 12.59], [0.63, 5.043, 10.631], [7.268, 7.373, 6.346], [4.265, 6.544, 7.028], [7.391, 7.435, 12.926], [5.257, 3.793, 7.04], [1.049, 0.831, 8.178], [7.046, 6.276, 11.915], [5.643, 7.14, 6.386], [7.098, 10.354, 6.111], [5.037, 2.865, 11.108], [4.106, 8.543, 10.488], [0.276, 7.023, 7.714], [9.164, 0.927, 11.476], [2.085, 5.442, 13.173], [0.296, 2.857, 9.603], [8.124, 0.929, 5.449], [9.887, 5.977, 11.18], [10.283, 8.139, 15.558], [0.472, 1.801, 24.12], [0.472, 7.056, 24.118], [5.725, 2.954, 24.542], [5.766, 1.914, 20.333], [2.192, 3.372, 19.078], [9.226, 8.206, 24.543], [9.223, 9.641, 23.015], [0.524, 0.77, 20.418], [9.159, 9.902, 20.914], [2.217, 8.204, 24.545], [7.472, 7.058, 24.124], [7.472, 0.552, 22.534], [3.972, 0.552, 22.532], [2.222, 4.39, 23.022], [5.723, 8.206, 24.551], [9.223, 5.764, 24.492], [5.754, 4.623, 20.815], [5.722, 9.926, 20.812], [1.481, 3.075, 14.357], [7.255, 0.61, 16.941], [2.16, 8.548, 19.07], [7.463, 0.832, 20.388], [7.739, 10.014, 18.734], [7.476, 3.278, 22.727], [3.972, 5.803, 22.537], [0.475, 5.795, 22.539], [8.147, 10.459, 15.438], [0.474, 3.269, 22.73], [3.972, 7.054, 24.123], [5.719, 0.514, 24.489], [2.221, 9.639, 23.013], [2.077, 2.923, 16.987], [0.472, 8.519, 22.72], [2.225, 5.762, 24.493], [5.724, 4.395, 23.018], [7.592, 7.348, 18.634], [4.015, 0.796, 20.426], [0.389, 9.806, 19.027], [5.722, 9.642, 23.019], [9.226, 4.392, 23.021], [7.464, 5.941, 20.462], [9.202, 7.166, 20.688], [9.306, 4.586, 20.884], [1.448, 9.386, 15.199], [3.852, 7.407, 18.847], [2.22, 2.951, 24.55], [9.886, 3.047, 16.718], [3.973, 3.277, 22.732], [5.767, 7.065, 20.569], [2.18, 4.63, 20.872], [3.948, 6.0, 20.37], [3.733, 10.037, 18.764], [9.221, 0.511, 24.487], [3.973, 8.526, 22.734], [0.472, 0.545, 22.535], [2.361, 1.95, 20.569], [9.145, 1.929, 20.52], [7.471, 5.804, 22.539], [0.521, 2.071, 18.916], [9.242, 8.638, 19.338], [9.223, 2.954, 24.547], [5.72, 5.764, 24.491], [2.366, 0.353, 13.545], [7.473, 1.808, 24.116], [0.447, 5.924, 20.432], [7.472, 8.526, 22.732], [2.221, 0.509, 24.486], [3.971, 1.804, 24.118], [9.344, 3.327, 18.996], [7.744, 4.656, 18.94], [2.258, 9.896, 20.831], [5.651, 8.577, 19.042], [3.268, 0.175, 15.977], [0.522, 4.596, 18.893], [7.601, 6.417, 17.011], [5.802, 3.588, 18.734], [2.113, 7.921, 13.94], [0.306, 7.292, 18.685], [4.278, 0.593, 17.247], [0.688, 0.778, 15.845], [5.634, 9.913, 17.199], [9.314, 5.99, 16.85], [7.645, 2.084, 18.332], [4.001, 1.925, 18.45], [6.371, 5.309, 16.883], [0.792, 2.477, 16.001], [5.454, 1.635, 16.266], [4.187, 1.378, 14.187], [7.418, 7.605, 15.883], [1.373, 5.884, 16.22], [0.179, 9.563, 13.45], [2.096, 7.149, 20.569], [0.367, 6.956, 16.778], [3.844, 4.598, 18.893], [8.601, 8.758, 14.104]]}, "structure_after_r2SCAN": {"cell_angstrom": [10.5, 10.5, 30.0], "elements": "O O O O O O Si O O O O Si O Si O O O O O O Si Si O O O Si O O Si Si O O Si O O O Si Si O O O Si O Si O Si O O O O O Si Si Si O O Si Si O Si O Si O Si O O O Si O O O Si O Hf Hf O O Hf O Hf Hf O O Hf O O Hf O O O O O Hf Hf Hf O O O O O O Hf O Hf O O O Hf O Hf O Hf Hf Hf O O Hf O O O O O O Hf O O O O O O O O Hf O O O Hf Hf O O Hf Hf O O Y O O V Y O O V O O O O O O V O Y O O O O V O Y", "tags": "011100101001001010101011100101000010110010110100011001110010010011011101122211221122222221111111222122221222111221111121211112221121122121222111111111111111111111111111", "positions_angstrom": [[5.513, 0.102, 5.762], [9.586, 0.56, 9.928], [10.462, 6.718, 12.49], [6.308, 6.789, 10.48], [1.048, 9.253, 6.526], [4.401, 6.578, 8.65], [4.314, 3.686, 9.845], [0.268, 1.223, 5.721], [5.87, 0.646, 12.934], [9.171, 1.807, 7.707], [7.974, 6.078, 5.593], [2.256, 3.767, 13.108], [6.774, 4.021, 6.571], [9.333, 6.546, 8.335], [7.981, 1.873, 11.607], [2.059, 8.61, 8.839], [8.298, 10.088, 12.064], [5.366, 3.629, 8.653], [9.505, 6.875, 9.896], [2.837, 3.448, 9.213], [5.211, 7.622, 9.608], [8.251, 4.642, 6.372], [3.94, 3.545, 13.334], [8.455, 5.28, 11.484], [4.095, 4.968, 10.896], [6.03, 10.327, 8.776], [4.247, 4.987, 6.608], [6.331, 0.18, 10.312], [10.263, 1.562, 8.86], [2.537, 8.596, 10.379], [8.074, 7.434, 7.78], [4.642, 2.486, 6.354], [9.298, 1.867, 6.087], [9.106, 3.44, 5.65], [0.16, 1.138, 12.198], [2.879, 0.58, 6.261], [6.931, 0.584, 11.759], [1.642, 6.847, 12.661], [4.71, 0.629, 8.236], [7.489, 8.835, 5.666], [2.177, 8.056, 16.709], [4.408, 0.924, 6.646], [2.011, 7.284, 11.152], [1.286, -0.03, 12.469], [7.22, 0.104, 7.723], [4.89, 4.146, 12.08], [5.75, 8.758, 8.539], [9.016, 5.047, 7.761], [2.831, 7.26, 6.705], [2.013, 3.09, 11.653], [1.903, 9.922, 11.071], [1.318, 0.357, 6.642], [1.547, 7.996, 7.432], [1.492, 3.666, 10.226], [6.135, 5.009, 12.542], [0.666, 5.026, 10.596], [7.268, 7.373, 6.346], [4.265, 6.544, 7.028], [7.454, 7.353, 12.782], [5.257, 3.793, 7.04], [1.049, 0.831, 8.178], [7.088, 6.173, 11.816], [5.643, 7.14, 6.386], [7.098, 10.354, 6.111], [5.038, 2.825, 11.085], [4.156, 8.482, 10.511], [0.276, 7.023, 7.714], [9.254, 0.84, 11.478], [2.079, 5.333, 13.027], [0.271, 2.868, 9.59], [8.124, 0.929, 5.449], [9.908, 5.922, 11.14], [10.588, 7.86, 15.39], [0.868, 1.23, 23.77], [0.868, 6.485, 23.768], [6.121, 2.384, 24.192], [6.143, 1.367, 19.963], [2.583, 2.861, 18.784], [9.622, 7.635, 24.193], [9.619, 9.07, 22.664], [0.91, 0.252, 20.078], [9.517, 9.335, 20.566], [2.613, 7.633, 24.194], [7.868, 6.487, 23.773], [7.868, -0.019, 22.184], [4.367, -0.019, 22.182], [2.618, 3.82, 22.672], [6.119, 7.635, 24.201], [9.619, 5.193, 24.142], [6.158, 4.079, 20.454], [6.115, 9.381, 20.463], [1.453, 2.953, 14.211], [7.581, 0.17, 16.663], [2.549, 8.025, 18.773], [7.85, 0.291, 20.055], [8.107, 9.486, 18.381], [7.872, 2.707, 22.377], [4.368, 5.232, 22.186], [0.871, 5.224, 22.189], [8.5, 10.168, 15.139], [0.87, 2.698, 22.379], [4.368, 6.483, 23.773], [6.115, -0.057, 24.138], [2.617, 9.068, 22.663], [2.443, 2.588, 16.646], [0.868, 7.948, 22.37], [2.621, 5.191, 24.143], [6.12, 3.824, 22.667], [7.972, 6.817, 18.311], [4.401, 0.271, 20.12], [0.761, 9.292, 18.699], [6.118, 9.072, 22.669], [9.622, 3.822, 22.67], [7.847, 5.409, 20.113], [9.597, 6.628, 20.327], [9.689, 4.044, 20.542], [1.71, 9.15, 15.053], [4.232, 6.892, 18.515], [2.616, 2.38, 24.2], [10.134, 2.742, 16.553], [4.369, 2.706, 22.382], [6.157, 6.537, 20.213], [2.586, 4.084, 20.535], [4.348, 5.47, 20.026], [4.13, 9.521, 18.443], [9.617, -0.06, 24.137], [4.369, 7.955, 22.384], [0.868, -0.026, 22.185], [2.728, 1.403, 20.273], [9.552, 1.366, 20.21], [7.867, 5.234, 22.189], [0.92, 1.561, 18.575], [9.619, 8.118, 18.988], [9.619, 2.383, 24.197], [6.116, 5.193, 24.141], [2.538, 0.325, 13.433], [7.869, 1.237, 23.766], [0.839, 5.404, 20.101], [7.867, 7.955, 22.382], [2.617, -0.062, 24.135], [4.367, 1.233, 23.768], [9.725, 2.824, 18.718], [8.136, 4.154, 18.574], [2.652, 9.341, 20.488], [6.043, 8.049, 18.67], [3.558, -0.186, 15.752], [0.918, 4.093, 18.584], [7.992, 5.94, 16.67], [6.194, 3.069, 18.36], [2.366, 7.78, 13.735], [0.726, 6.782, 18.359], [4.627, 0.119, 17.006], [0.914, 0.493, 15.673], [5.971, 9.444, 16.842], [9.722, 5.592, 16.474], [8.041, 1.571, 18.077], [4.284, 1.426, 18.184], [6.78, 4.813, 16.513], [1.029, 2.186, 15.817], [5.788, 1.277, 16.123], [4.331, 1.305, 14.136], [7.764, 7.199, 15.633], [1.777, 5.546, 15.832], [0.415, 9.403, 13.32], [2.492, 6.604, 20.25], [0.762, 6.571, 16.466], [4.242, 4.084, 18.551], [8.905, 8.446, 13.878]]}, "run_times": ["melt and quench of 2 cells with the learned potential PET-MAD, 64 runs (168 atoms): 2,280 to 5,525 s each on 4 vCPUs (AMD EPYC, Intel Xeon).", "r²SCAN relaxation, 128 runs (168 atoms): 89 to 735 s each on 16 vCPUs (AMD EPYC, Intel Xeon).", "HSE06 single point, 4 runs (168 atoms): 454 to 712 s each on 16 vCPUs (AMD EPYC)."]}